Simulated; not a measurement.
{"formula": "KHg(BC3N3)(CN)", "space_group": "P2_1/c", "property": "Bader charges", "method": {"name": "r²SCAN, with Bader's analysis of the density", "program": "our DFT code", "known_error": "In our tests on over 100 crystals, our DFT code's and VASP's mean charges of an element differed by 0.01 e in the median, and by about 0.3 e at most, in perchlorates, where our DFT code's match a calculation with all the electrons."}, "notes": ["Sites are numbered by element in the order of the structure's list, and are given only where an element's atoms differ by 0.05 e or more.", "A Bader charge is not an oxidation state: in a salt it's usually smaller, and in an alloy it also counts how the atoms share the space.", "Our own script averages the atoms' charges, and gives any maximum of the density on a bond between two like atoms of a non-metal or metalloid to those atoms.", "The values leave out spin–orbit coupling.", "The remaining notes are on the crystal's structure and ground state.", "The gap in r²SCAN is typically 20 to 30% too narrow, by our tests."], "values": {"mean_charges_e": {"K": 0.9, "Hg": 0.49, "B": 1.7, "C": 0.61, "N": -1.38}, "charges_of_unlike_sites_e": {"C1": 0.54, "C2": 0.53, "C3": 0.84, "C4": 0.53}, "mean_basin_volumes_Å3": {"K": 21.3, "Hg": 26.4, "B": 3.6, "C": 12.5, "N": 22.6}}, "structure": {"cell": {"a": 8.838, "b": 12.255, "c": 8.72, "beta": 116.31}, "sites": [["K", "4e", 0.0864, 0.1403, 0.1028], ["Hg", "4e", 0.4596, 0.6852, 0.5549], ["B", "4e", 0.3684, 0.0741, 0.7467], ["C", "4e", 0.2347, 0.0354, 0.807], ["C", "4e", 0.2862, 0.1406, 0.5771], ["C", "4e", 0.2901, 0.7248, 0.8406], ["C", "4e", 0.4743, 0.5254, 0.2368], ["N", "4e", 0.1408, 0.0059, 0.8577], ["N", "4e", 0.2018, 0.6838, 0.712], ["N", "4e", 0.2264, 0.1944, 0.4555], ["N", "4e", 0.4462, 0.1008, 0.2619]], "relaxed_in": "r²SCAN", "starting_structure": "a calculated one from the Materials Cloud three-dimensional crystals database, as copied in the data set Massive Atomic Diversity"}, "ground_state": {"method": "r²SCAN", "program": "our DFT code", "energy_above_hull_meV_per_atom": 433, "magnetic_order": "none"}, "notes_on_the_results": {"notes": ["The basins leave out 10% of the cell, where the density is under 0.001 electrons per bohr³."]}, "run_times": {"this_property": ["Our DFT code, r²SCAN single point with Bader charges (44 atoms, 48 k-points): 67 s on 16 vCPUs (Intel Xeon)."]}}